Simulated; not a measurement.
{"formula": "Ag6IrF12", "space_group": "R-3", "property": "lattice thermal conductivity", "of": {"temperature_K": 300}, "method": {"name": "the phonons' Boltzmann equation with three-phonon, four-phonon and isotope scattering but none by electrons or spins, and wave-like tunnelling between branches, on forces from r²SCAN", "program": "The DFT code, phono3py 4.13 and FourPhonon 1.3, with our own scripts for the force constants", "known_error": "In our tests near 300 K, some in PBEsol, crystals that were too anharmonic for this method or had imaginary modes came out at 0.3 to 4 times the measured value."}, "notes": ["The crystal is taken as perfectly ordered, and any mixing of its elements on one kind of site, as in a solid solution, would usually lower the conductivity, and greatly if their masses differ widely.", "An element's sites are numbered in the order in which the structure lists them.", "The supercells' electrons are smeared by 0.2 eV, which weakens any anomaly that comes from the Fermi surface.", "Wavevectors q are in the reciprocal axes of the conventional cell.", "The values leave out spin–orbit coupling.", "The remaining notes are on the crystal's structure and ground state.", "Without a U, r²SCAN can turn an insulating oxide or halide with moments into a metal.", "The magnetic orders were compared without spin–orbit coupling, which is strong on Ir, and can change which is lowest.", "r²SCAN can give a metal moments that are too large, or that the real one lacks, and can choose the wrong order."], "caution": "Some of these results are doubtful; see the notes after them.", "structure": {"cell": {"a": 10.037, "c": 9.741}, "sites": [["Ag", "18f", 0.0386, 0.2497, 0.6487], ["Ir", "3a", 0, 0, 0], ["F", "18f", 0.0197, 0.2273, 0.395], ["F", "18f", 0.0559, 0.1841, 0.8932]], "relaxed_in": "r²SCAN", "starting_structure": "a calculated one from the Open Quantum Materials Database"}, "values": {"conductivity_W_per_m_K": null}, "ground_state": {"method": "r²SCAN", "program": "dft", "energy_above_hull_meV_per_atom": 0, "magnetic_order": "ferromagnetic", "kind_of_order_is_decided_in_this_method": false}, "notes_on_the_results": {"notes": ["The conductivity isn't settled, since at 300 K the calculated widths of its phonons are on average 13.7% of their frequencies, and we trust this perturbation theory only up to 8%. The fitted force constants give no imaginary phonon.", "The solution itself came to 0.72 W/(m K), as a mean over directions. That and the figures below may be far off, and count as no values. In our tests, crystals that were too anharmonic mostly came out at 0.4 to 0.9 times their measured conductivities, but CuI at 4 times. The force constants were fitted to the forces in 74 randomly displaced supercells, without the long-range forces of Born charges, which need a gap.", "By direction, the solution came to 0.77 W/(m K) in the plane of a and b, and 0.61 along c.", "The forces are those of the ferromagnetic state that was calculated, at 0 K. Heat that the spins carry is left out, and so is their scattering of phonons. That scattering would lower the lattice's part, above all where the spins are disordered. In r²SCAN the crystal has no gap, or one of under 0.1 eV. Heat that electrons carry, which is most of a good metal's, is left out, and so is their scattering of phonons. In our test, InAs, InSb and black phosphorus, whose calculated gaps are under 0.1 eV, came within 13% of their measured conductivities. Cu, TiC and θ-TaN came within 15% of the lattice's part in published calculations that have that scattering, but W was 4 times as high. Al was about 2 to 3.5 times as high as published even without it. TiN, HfN, TaC and NbC, which were checked for their high values, were 4 to 9 times as high as published lattice parts.", "The heat capacity is 2.52 MJ/(m³ K). In displacements as large as classical thermal motion's, the cubic forces are 25% of the harmonic ones. The strongest bonds set that figure, which says little of a loosely held atom. Over all the modes, most of which carry little heat, the phonons' widths are on average 13.7% of their frequencies. Four-phonon collisions make 23% of the scattering of those that carry the heat.", "Half of the heat is carried by phonons below 26 cm⁻¹, and nine tenths below 84, in a spectrum that reaches 548 and whose widest gap runs from 378 to 451. Half is carried by free paths of over 7.0 nm, in modes that hold 0.59% of the heat capacity. Half is carried by phonons that are faster than 1.2 km/s, and half by those that live longer than 4.7 ps. These medians follow whichever modes still carry the heat, so more scattering can raise them.", "By frequency, in steps of 25 cm⁻¹ from zero, the shares of the heat are 42, 38, 7, 4, 1, 1, 0, 0 and 1%, with 4% above 225. By branch, counted from the lowest at each wavevector, the first 6 carry 26, 25, 24, 4, 3 and 1%, and the other 51 together 18%.", "These are the 8 modes with the largest shares of the heat on this mesh of 375 wavevectors, each with its number of equivalent wavevectors, its frequency, speed and lifetime, and their joint share: branch 3 at q = (1/5, 0, 0), ×6, 26 cm⁻¹, 3.2 km/s, 5.7 ps, 7.6%; branch 3 at q = (0, 1/5, 1/5), ×6, 33 cm⁻¹, 2.9 km/s, 5.1 ps, 4.7%; branch 1 at q = (1/5, 0, 0), ×6, 8 cm⁻¹, 1.1 km/s, 27 ps, 4.5%; branch 3 at q = (1/5, 0, 1/5), ×6, 32 cm⁻¹, 2.8 km/s, 5.0 ps, 4.4%; branch 2 at q = (1/5, 0, 0), ×6, 10 cm⁻¹, 1.4 km/s, 16 ps, 3.7%; branch 3 at q = (0, 0, 1/5), ×2, 23 cm⁻¹, 3.3 km/s, 8.2 ps, 3.7%; branch 1 at q = (0, 1/5, 1/5), ×6, 13 cm⁻¹, 1.3 km/s, 12 ps, 2.3%; branch 2 at q = (1/5, 0, 1/5), ×6, 16 cm⁻¹, 1.6 km/s, 8.1 ps, 2.2%. The modes nearest Γ also stand for the longer waves that the mesh misses, so their shares, and those of the lowest frequencies, depend on the mesh. The four-phonon rates are sampled at random, so the lifetime and share of a mode that is scattered mostly that way can be far off.", "It would be 16% higher without four-phonon scattering, the same with one isotope of each element, and the same by relaxation times. Tunnelling between modes gives 55% of it, or 0.39 W/(m K), which is left out of the shares of the heat above. Our own correction for the longest sound waves, which phono3py's mesh samples poorly, gives 7% of the conductivity. In grains of 100 nm, whose walls scatter every phonon, it is 0.68 W/(m K), or 94% as much. That includes 0.39 W/(m K) of tunnelling, which was calculated again with the walls' scattering added to the modes' widths. Of the heat in those grains, tunnelling aside, half is carried below 28 cm⁻¹ and nine tenths below 93, and the lowest three branches carry 72%. With tunnelling, the conductivity within such a grain is 0.74 W/(m K) along a, 0.74 along b and 0.57 along c. Tunnelling isn't calculated again for the mean values without four-phonon scattering and with one isotope of each element, but is held at 0.39 W/(m K).", "By the fitted force constants, the lowest optical mode at Γ is 55 cm⁻¹, moving the atoms mostly perpendicular to c, with 82% of its kinetic energy on Ag and 18% on F (17% on F1); and the lowest mode of the waves that double the cell, at q = (1/2, 0, 1/2), is 27 cm⁻¹, moving the atoms mostly perpendicular to c, with 54% of its kinetic energy on Ag, 24% on Ir and 22% on F (14% on F2). Under 40 cm⁻¹ the fit can be off by tens of cm⁻¹, and can hide a weak instability. A mode can be low because its atoms are heavy, so these shares needn't show which atom is held most loosely.", "At 300 K its phonons are strongly damped. Heat then also shifts their frequencies, which is left out, and can change the value by a third or more.", "A separate calculation of its harmonic spectrum, by frozen waves, found no imaginary mode at its own wavevectors.", "The remaining notes are on the crystal's structure and ground state.", "The magnetic order is undecided, since the lowest states are too close to rank with confidence.", "The Ir ions lie on a symmetry axis and, by a rough count from the net moment, may have their d level partly filled, and no run started from a Jahn–Teller distortion that alternates from ion to ion. So r²SCAN could have missed a gap that needs such a distortion, or an order of the orbitals or charges.", "Spin–orbit coupling takes the ground state's largest spin moment from 0.50 to 0.25 μB."]}, "run_times": {"this_property": ["Drawing of randomly displaced supercells: 2 s on 4 vCPUs (Intel Xeon).", "r²SCAN single point, 52 runs (spin-polarised): from 73 s (57 atoms, 18 k-points) to 15 min (95 atoms, 24 k-points) on 16 vCPUs, summing to 3.4 h.", "r²SCAN single point, 17 runs (spin-polarised): from 5 s (57 atoms, 24 k-points) to 12 s (95 atoms, 36 k-points) on one H100 GPU, summing to 2.1 min.", "r²SCAN single point, 9 runs (57 atoms, spin-polarised): from 2.6 min (18 k-points) to 17 min (24 k-points) on 4 vCPUs, summing to 55 min.", "phono3py and FourPhonon, phonon Boltzmann transport with three-phonon scattering and randomly sampled four-phonon processes, after a fit of force constants to given forces (19 atoms, 375 three-phonon q-points): 3.8 min on 16 vCPUs (AMD EPYC).", "Together these used 59 vCPU-hours and 2.1 min of an H100."]}}